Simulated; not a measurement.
{"film": "amorphous In₂O₃", "guest": "Pb", "charge": "+2", "method": "Plane-wave PAW DFT in our DFT code, at Γ, in fixed periodic cells with one added atom of the guest. Many starts were proposed by a learned potential, and r²SCAN found every structure here, with a cutoff of 330 eV, coarse grids and a held total spin. Energies are single points at those structures, with a free spin and the program's search for lower electronic states, in r²SCAN, r²SCAN+rVV10 and PBEsol at 570 eV, and in HSE06 and DD-PBE0 at 510 eV. (The cutoffs are smooth, and the program's warnings quote their upper ends, 10% higher.) Another method may prefer another site, spin or path than r²SCAN's. DD-PBE0 is PBE0 with 1/ε∞ of exact exchange, here 0.23. A full shell with a wide gap was tested for a magnetic state only in r²SCAN. There is no spin–orbit coupling, and no thermal or zero-point term. A cell's highest filled and lowest empty Kohn–Sham levels are given where they lie at the guest, shifted for its images, which can put them outside the gap.", "cells": "The film is modelled by 6 periodic cells, with no surface, which were chosen from 8 for a low energy and a wide gap. First the learned potential PET-MAD-S 1.6 quenched them from the melt at a median rate of about 60 K/ps, with springs to keep hot anions from pairing. r²SCAN, in an earlier build of our DFT code, then aged each by keeping whichever of over 100 local disturbances lowered it, and r²SCAN+rVV10 relaxed it to zero stress. This record uses 2 of them.", "check_against_measurements": "This film and charge haven't been checked. In the method's main check, which it missed, singly charged ions' barriers in SiO₂ and As₂Se₃ were about a quarter too low. Six looser comparisons were from 56% too low to 31% too high, and four disputed or doubtful measurements were missed by factors of 2 to 9.", "known_errors": "Cells' barriers scatter by a median 21% of their mean. A missed chain leaves a barrier too high, and a missed site too low. Searched twice as hard from another seed, 11 barriers under 2.8 eV moved by a mean of 7% (37% at worst). Higher ones are usually too high: 11 moved by a mean of 12% (39% at worst), mostly downwards. The RPA, at r²SCAN's structures, differed from 113 full shells' barriers by a mean of 4%, and VASP's r²SCAN from 14 barriers by 1%. In cells four times as large, 9 barriers at charge +1 moved by a mean of 1.4%, and 3 other saddles weren't found again. Real films have rarer and deeper traps, and other defects, than a few small cells do.", "film_alone": {"atoms_in_a_cell": {"In": 42, "O": 63}, "density_g_per_cm3": 7.13, "r²SCAN_permittivity_at_Γ_as_a_median_of_three_cells": {"static": 15.25, "optical": 4.4}, "gap_at_Γ_eV": {"r²SCAN": 1.14, "r²SCAN+rVV10": 1.1, "PBEsol": 0.56, "HSE06": 2.1, "DD-PBE0": 2.64}}, "definitions": "A cell's barrier is the highest top on the lowest chain of hops found that takes the guest from its lowest site to a site at least 10 Å away, and counts from the lowest site. The search, in r²SCAN, pulled the guest from the low sites in many directions, ran elastic bands between some of them, converged the saddles that mattered, and relaxed to both sides of each. The other methods were run only at the first site and r²SCAN's one or two highest tops, so they can miss their own highest. It's that atom's own barrier, with no field and no other defect. The charge is the whole cell's, and the barrier has no correction for its images. The film's strain energy is that of its atoms as they stand, with the guest taken away, over the untouched film. Its lasting change compares the last site with the first, each emptied and relaxed. Two of the film's atoms count as bonded up to 0.33 Å over their covalent radii's sum, unless both are Si, Ge, B or P and they share two or more N, O or C neighbours. A bond is listed as broken or made only if their distance also changes by over 0.5 Å, and a metal's contacts with metals, Si or Ge aren't listed.", "this_charge's_mean_energy_over_the_stablest_at_mid-gap_eV": {"r²SCAN": 0.0, "HSE06": 0.07}, "methods_spread_percent_of_r²SCAN's": 1, "methods_agree_on_the_cells'_order": true, "rates": {"about": "log₁₀ of the rate a second of such a move, from each method's mean barrier, with an assumed prefactor of 10¹³ a second, no field, and the film and the charge unchanged. An error of 0.2 eV is 1.5 powers of ten at 400 °C.", "100 °C": {"r²SCAN": -28.3, "r²SCAN+rVV10": -28.3, "PBEsol": -28.3, "HSE06": -28.7, "DD-PBE0": -28.6, "r²SCAN's_slowest_and_fastest_cells": [-43.5, -13.1]}, "400 °C": {"r²SCAN": -9.9, "r²SCAN+rVV10": -9.9, "PBEsol": -9.9, "HSE06": -10.1, "DD-PBE0": -10.1, "r²SCAN's_slowest_and_fastest_cells": [-18.3, -1.5]}}, "by_cell": {"cell 1": {"search": "19 paths that a learned potential proposed, 576 pulls and 44 bands met 198 sites and 56 converged saddles, in 21,241 force calls, of which the last 3,903 gained little or nothing. It had gone on from a lower site that was found after it first ended.", "barrier_eV": {"r²SCAN": 1.93, "r²SCAN+rVV10": 1.98, "PBEsol": 2.3, "HSE06": 1.85, "DD-PBE0": 1.84}, "r²SCAN": {"lowest_site": {"film's_bonds_changed": {"broken": {"In–O": 15}, "made": {"In–O": 11}}, "neighbours_Å": "O 2.19, O 2.31, O 2.37, O 2.39, O 2.47, O 2.55", "guest's_Bader_charge_e": 1.77, "cell's_moment_μB": 0, "lowest_empty_level": {"over_the_film's_valence_edge_eV": 1.49, "share_on_the_guest": 0.17}, "film's_strain_energy_eV": 7.3}, "highest_top": {"distance_from_the_lowest_site_Å": 10.0, "film's_bonds_changed_since_then": {"broken": {"In–O": 15}, "made": {"In–O": 14}}, "neighbours_Å": "O 2.18, O 2.25, O 2.28, O 2.30, O 2.42", "guest's_Bader_charge_e": 1.53, "cell's_moment_μB": 0, "film's_strain_energy_eV": 5.34}, "hops": [{"top_eV": 1.85, "next_site_eV": 0.51, "neighbours_there_Å": "O 2.15, O 2.22, O 2.25, O 2.28", "guest_moves_Å": 3.0, "film's_largest_move_Å": 3.3, "lesser_sites_passed": 4}, {"top_eV": 1.92, "next_site_eV": 0.3, "neighbours_there_Å": "O 2.23, O 2.25, O 2.30, O 2.34, O 2.39", "guest_moves_Å": 2.6, "film's_largest_move_Å": 2.7, "lesser_sites_passed": 2}, {"top_eV": 0.81, "neighbours_at_the_top_Å": "O 2.23, O 2.23, O 2.41, O 2.46, O 2.56", "next_site_eV": 0.49, "neighbours_there_Å": "O 2.24, O 2.27, O 2.28, O 2.32, O 2.51, O 2.58", "guest_moves_Å": 0.5, "film's_largest_move_Å": 1.1, "lesser_sites_passed": 1}, {"top_eV": 1.89, "neighbours_at_the_top_Å": "O 2.08, O 2.15, O 2.15, O 2.27, O 2.57", "next_site_eV": 0.9, "neighbours_there_Å": "O 2.17, O 2.21, O 2.29, O 2.35", "guest_moves_Å": 2.4, "film's_largest_move_Å": 2.8, "lesser_sites_passed": 5}, {"top_eV": 1.64, "neighbours_at_the_top_Å": "O 2.11, O 2.26, O 2.33, In 2.85", "next_site_eV": 0.75, "neighbours_there_Å": "O 2.21, O 2.29, O 2.30, O 2.36", "guest_moves_Å": 2.7, "film's_largest_move_Å": 1.5, "lesser_sites_passed": 1}, {"top_eV": 1.93, "neighbours_at_the_top_Å": "O 2.18, O 2.25, O 2.28, O 2.30, O 2.42", "next_site_eV": 1.46, "neighbours_there_Å": "O 2.15, O 2.19, O 2.21, O 2.23, O 2.49", "guest_moves_Å": 1.1, "film's_largest_move_Å": 1.7}], "film's_bonds_changed_at_the_end": {"broken": {"In–O": 17}, "made": {"In–O": 16}}, "lasting_change_in_the_film_eV": -3.83}}}, "doubts": ["Some of these results are doubtful; see the notes after them."], "notes_on_the_results": {"doubts": ["At the lowest site in cell 1, the program questions the state or energy in HSE06 and DD-PBE0 (gap_may_close).", "At the highest top in cell 2, in r²SCAN, r²SCAN+rVV10, PBEsol, HSE06 and DD-PBE0, an electron lies in the film, away from the guest.", "At the highest top in cell 2, the program questions the state or energy in HSE06 and DD-PBE0 (gap_may_close).", "In the single step over the highest top in cell 2, one of the film's atoms moves 0.7 Å, and the guest only 0.1 Å. That may be what frees the guest, or a lower chain may avoid it."]}, "run_times": ["further relaxations at one charge, in r²SCAN at the searches' cutoff, in our DFT code, 2 runs (106 atoms): 81 to 82 s each on one H100.", "a stretch of the search for hops, in r²SCAN at the searches' cutoff, in our DFT code, 7 runs (106 atoms): 334 to 1,568 s each on one H100.", "searches for saddles and their ends with a learned potential, and not DFT, 6 runs (106 atoms): 402 to 611 s each on one shared H100.", "saddles from proposed paths, in r²SCAN at the searches' cutoff, in our DFT code, 3 runs (106 atoms): 123 to 223 s each on one H100.", "bands that could complete a lower chain, in r²SCAN at the searches' cutoff, in our DFT code (106 atoms): 27 s on one H100.", "relaxations of the film with the guest taken out, in r²SCAN at the searches' cutoff, in our DFT code, 3 runs (105 atoms): 266 to 670 s each on 4 vCPUs (AMD EPYC 9755).", "single points in r²SCAN, with the search for lower states, in our DFT code, 9 runs (105 to 106 atoms): 56 to 985 s each on 8 vCPUs (AMD EPYC 9755).", "single points in r²SCAN, then r²SCAN+rVV10, then PBEsol, with the search for lower states, in our DFT code, 6 runs (106 atoms): 101 to 232 s each on 8 vCPUs (AMD EPYC 9755).", "single points in HSE06, then DD-PBE0, with the search for lower states, in our DFT code, 6 runs (106 atoms): 15 to 54 s each on one H100."]}